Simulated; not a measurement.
{"formula": "SrPd", "space_group": "Cmcm", "property": "orbital make-up of the electronic states", "method": {"name": "r²SCAN, with Löwdin's projections of the states", "program": "our DFT code", "known_error": "In our tests on 61 crystals, our DFT code and VASP agreed within 0.05 eV on a centre and 1 point on a share nine times in ten, but another choice of orbitals often changes a share by 10 to 60% of itself, and typically moves a centre by 0.1 eV, or by 0.3 for an early metal's d and 0.7 for a metal's p."}, "notes": ["Our DFT code projects the states on free atoms' orbitals, made orthogonal by Löwdin's method, and our own script averages over energy, so counts and shares are approximate.", "A shell's centre is the mean energy of the middle 80% of its filled states, over all its element's atoms, and its marks are the means around their 10% and 90% points. Its count includes its share of the bonds, so a formally empty shell has one too.", "Energies are from the Fermi level, and states are counted down to −12 eV. A shell may have gaps between its marks, so its centre is a mean and needn't be a level. Weight in a distant band can pull a mark far out, and the centre too.", "Densities of states are of both spins, and are converged to about 5%, except beside narrow peaks and in dips. Those at the Fermi level are averaged over about 0.1 eV, so beside a steep edge they take in its tail.", "The rest of the states lies in shells that aren't named, such as most elements' outer s, or in no orbital, as between the atoms. Most metals' empty p shells aren't projected on, so their neighbours' counts and shares take in part of that weight.", "The empty d shell of Sr is projected on for the shares, and not for the counts.", "The d shell of Sr is wide enough to take in part of the neighbours' states, so its weight at the Fermi level can be too high."], "values": {"filled_shells": {"Pd 4d": {"electrons_per_atom": 9.7, "centre_eV": -2.35, "lower_mark_eV": -3.2, "upper_mark_eV": -1.4}}, "states_at_the_fermi_level_per_eV_per_atom": 0.24, "mean_states_per_eV_per_atom_in_ranges_from_the_fermi_level": {"−1.5 to 0 eV": 0.67, "−0.3 to 0 eV": 0.37, "0 to 0.3 eV": 0.17, "0 to 1.5 eV": 0.41}, "shares_at_the_fermi_level_percent": {"Sr 4d": 48, "Pd 4d": 18, "the rest": 34}, "states_at_the_fermi_level_per_eV_per_atom_of_its_element": {"Sr 4d": 0.23, "Pd 4d": 0.086}}, "structure": {"cell": {"a": 4.244, "b": 11.335, "c": 4.514}, "sites": [["Sr", "4c", 0, 0.139, 0.25], ["Pd", "4c", 0, 0.429, 0.25]], "relaxed_in": "r²SCAN", "starting_structure": "a calculated one from the Materials Project"}, "ground_state": {"method": "r²SCAN", "program": "our DFT code", "energy_above_hull_meV_per_atom": 0, "magnetic_order": "none"}, "notes_on_the_results": {"notes": ["Within 1.5 eV of the Fermi level the density of states, per eV and atom and averaged over about 0.1 eV, is highest (1.49) at the lower end of that range. Within 1.5 eV of the Fermi level it is lowest (0.16) at +0.10 eV."]}, "run_times": {"this_property": ["Our DFT code, r²SCAN single point with density of states, 2 runs (4 atoms, 648 k-points, 4,335-point k-mesh for the density of states): 9 to 19 s each on 16 vCPUs (AMD EPYC).", "Of these, the runs added for the analysis of the shells used 5.1 vCPU-minutes.", "Of these, the runs added for the analysis of the Fermi level used 2.4 vCPU-minutes."]}}